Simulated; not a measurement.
{"formula": "Ni5P2", "space_group": "P6_3cm", "property": "plasma frequency and Fermi velocity", "method": {"name": "r²SCAN", "program": "The DFT code and BoltzTraP2 26.3.1", "known_error": "In our tests on 28 metals, its plasma frequencies missed the measured ones by 13% in the median and were mostly too high, most of all in the magnets Fe and FeSn, at 1.7 and 2.6 times the measured."}, "notes": ["BoltzTraP2 interpolated the bands from 13524 irreducible k-points. The sums over the Fermi surface are at 300 K, without spin–orbit coupling. The plasma frequency is Drude's, unscreened. All electrons are taken to have one mean free path λ, which isn't calculated. Correlations that make electrons heavier are left out."], "values": {"plasma_frequency_eV": 1.53, "rms_fermi_velocity_1e5_m_per_s": 1.53, "resistivity_times_mean_free_path_1e-16_ohm_m2": 36.7, "lowest_plasma_frequency_eV": 1.44, "highest_plasma_frequency_eV": 1.68, "resistivity_times_mean_free_path_along_best_axis_1e-16_ohm_m2": 30.6, "resistivity_times_mean_free_path_along_worst_axis_1e-16_ohm_m2": 40.7}, "structure": {"cell": {"a": 6.515, "c": 12.131}, "sites": [["Ni", "2a", 0, 0, 0], ["Ni", "4b", "1/3", "2/3", 0.1385], ["Ni", "6c", 0.2332, 0, 0.1727], ["Ni", "6c", 0.3085, 0, 0.3804], ["Ni", "6c", 0.3826, 0, 0.7702], ["Ni", "6c", 0.383, 0, 0.9892], ["P", "2a", 0, 0, 0.3093], ["P", "4b", "1/3", "2/3", 0.3398], ["P", "6c", 0.3252, 0, 0.5734]], "relaxed_in": "r²SCAN", "starting_structure": "a calculated one from the Materials Project"}, "ground_state": {"method": "r²SCAN", "program": "dft", "energy_above_hull_meV_per_atom": 17, "magnetic_order": "none"}, "notes_on_the_results": {"notes": ["The plasma frequency is 1.44 eV in the ab plane and 1.68 along c, with a root mean square of 1.53. On their own k-mesh, these sums have 0.40 states per eV and atom at the Fermi level.", "The resistivity times λ is 40.7 × 10⁻¹⁶ Ω m² in the ab plane and 30.6 along c, with a harmonic mean of 36.7."]}, "run_times": {"this_property": ["r²SCAN single point with band energies, 86 runs (42 atoms, 144 k-points): from 44 s (bands at 24 k-points) to 11 min (bands at 315 k-points) on 16 vCPUs, summing to 8.1 h.", "BoltzTraP2, band interpolation and Boltzmann transport, 6 runs (42 atoms, 14 bands): from 3 s (56 irreducible k-points) to 39 s (1,848 irreducible k-points) on 4 vCPUs (Intel Xeon), summing to 61 s.", "BoltzTraP2, band interpolation and Boltzmann transport, 2 runs (42 atoms, 14 bands): 2.8 min (4,800 irreducible k-points) and 21 min (13,524 irreducible k-points) on 32 vCPUs (AMD EPYC).", "Together these used 142 vCPU-hours."]}}